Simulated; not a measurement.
{"formula": "LaMg2NbN4", "space_group": "Pmn2_1", "property": "point defect", "of": {"defect": "La on Mg's site"}, "method": {"name": "HSE06 supercell at one k-point, with the atoms held where r²SCAN left them after a search in PBEsol, and corrected for its size", "program": "VASP 6.6.1, with our DFT code for the band gap and the permittivities, and pydefect 0.10.1 for the correction"}, "notes": ["Charges from +1 to −3 were calculated, in a supercell of 64 atoms whose images lie 10.9 Å apart. There, at one mean-value k-point, away from Γ, VASP relaxed 20 defect structures with PBEsol, and then, with r²SCAN, the best at each charge that the defect held. A relaxation stops, often at its first step in the second functional, once it is predicted to gain under 4 meV more in the first or 8 meV in the second, and that gain is counted. One that runs out of steps may have up to 50 meV left. The size correction (after Kumagai and Oba) uses a static permittivity of 11.6 to 15.5 by axis.", "VASP then ran HSE06 on four of the defect's structures and on the perfect cell, with the atoms held. Those are the states that were stable in r²SCAN or might become so, with any other spin that lay lowest in PBEsol but that neither of the two could hold, and the hybrid hasn't tested any other charge. The valence-band top is the perfect cell's highest level, moved by r²SCAN's step from its k-point to the true top, and the gap of 3.5 eV is HSE06's by our DFT code.", "Only the nearest neighbours are listed, so longer bonds may be left out.", "The remaining notes are on the crystal's structure and ground state.", "The gap in r²SCAN is typically 20 to 30% too narrow, by our tests."], "caution": "Some of these results are doubtful; see the notes after them.", "values": {"host_band_gap_eV": 3.5, "stable_charges": [1, 0], "transition_levels": [{"charges": "+1/0", "above_valence_band_eV": null, "below_conduction_band_eV": null}]}, "structure": {"cell": {"a": 7.4, "b": 5.938, "c": 5.465}, "sites": [["La", "2a", 0, 0.1776, 0], ["Mg", "4b", 0.2493, 0.3316, 0.4846], ["Nb", "2a", 0, 0.8056, 0.4797], ["N", "2a", 0, 0.1352, 0.5322], ["N", "2a", 0, 0.786, 0.1245], ["N", "4b", 0.2162, 0.6608, 0.6055]], "relaxed_in": "r²SCAN", "starting_structure": "a calculated one from the Alexandria database"}, "ground_state": {"method": "r²SCAN", "program": "our DFT code", "energy_above_hull_meV_per_atom": 10, "magnetic_order": "none"}, "notes_on_the_results": {"notes": ["A carrier that is widely spread in r²SCAN isn't shown to be localised in the hybrid. In so small a cell its exchange with itself and the size correction then make its level too deep, so that isn't settled.", "As the Fermi level rises through the gap, the defect's charge goes from +1 to 0. (+1/0) isn't settled, and came out 3.19 eV above the valence-band top and 0.32 eV below the conduction-band bottom. No negative state was found to be stable in the gap (though the crossing (0/−2) lies only 0.09 eV inside the conduction band).", "Counting from the valence-band top, the study from r²SCAN's energies, in the same gap, has (+1/0) not settled.", "At a charge of +1, it has 4 N at 2.35 to 2.43 Å, where Mg had 4 N at 2.08 to 2.20 Å. At a charge of 0, with one unpaired electron and 71% of the atoms' spin on two Nb and three La, it has 4 N at 2.36 to 2.43 Å, where Mg had 4 N at 2.08 to 2.20 Å.", "At a charge of 0 the structure wasn't relaxed in the hybrid, and may spread the electron too far in so polar a crystal, so its level may be deeper.", "Where La has a partly filled d or f shell, its levels are less sure, since its structures and spins come from semilocal functionals, and a hybrid too can misplace such a shell. Much of the conduction-band bottom lies on La, whose 4f levels r²SCAN misplaces, so the defect's levels are less sure than usual. At a charge of −1 the extra electrons spread widely from each of the search's usual starting structures that settled in PBEsol, whose conduction band lies too low. So four distorted starting structures were relaxed again at a k-point where that band lies 0.24 eV higher. The lowest structure that kept those electrons localised wasn't the best at that charge back at the usual k-point. A DX centre isn't ruled out.", "HSE06 often makes so wide a gap too narrow, by a few tenths of an eV or, in the widest, by over 2 eV, so levels may lie further from one edge or both than is given, and one just inside the true gap may be missed."], "on_the_method": {"known_error": "This sort of defect wasn't checked systematically, but donors' levels deeper than 0.1 eV were 0.3 eV from measured ones on average, and anion vacancies' 0.5 eV."}}, "run_times": {"this_property": ["Our DFT code, r²SCAN single point (16 atoms, 36 k-points): 10 s on 4 vCPUs (AMD EPYC).", "Our DFT code, HSE06 single point with band energies (16 atoms, 54 k-points, bands at 2 k-points): 1.7 min on 16 vCPUs (Intel Xeon).", "Our DFT code, r²SCAN single point with band energies (16 atoms, 72 k-points, bands at 4 k-points): 28 s on 4 vCPUs (Intel Xeon).", "Our DFT code, r²SCAN DFPT Γ-point phonons, permittivity and Born charges with their ground state (16 atoms, 36 k-points, further k-points of its own for the field's response): 41 s on 16 vCPUs (Intel Xeon).", "pydefect, finite-size charge corrections, 32 runs: 2 to 4 s each on 4 vCPUs, summing to 85 s.", "Its runs, timed or not, include those on the perfect crystal, and the semilocal search for the defect's structures."]}}